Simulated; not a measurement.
{"formula": "Mg3AuZn2", "space_group": "Cmmm", "property": "electric field gradients and quadrupole couplings", "method": {"name": "r²SCAN", "program": "dft", "known_error": "These runs use's own PAW data, which differ from the ground state's."}, "notes": ["The gradients are for atoms at rest. Vzz is the tensor's principal value of largest size. A coupling is the size of eQVzz/h, for the isotope's tabulated quadrupole moment Q (Stone, IAEA, INDC(NDS)-0833, 2021). A site's number counts its element's sites in the structure's order.", "Spin–orbit coupling is left out, which can move the gradients at and beside Au. In our tests it moved some heavy elements' by next to nothing, and Bi's in Bi₂Se₃ by over half."], "caution": "Some of these results are doubtful; see the notes after them.", "structure": {"cell": {"a": 4.551, "b": 13.676, "c": 3.348}, "sites": [["Mg", "2a", 0, 0, 0], ["Mg", "4i", 0, 0.3363, 0], ["Au", "2c", 0.5, 0, 0.5], ["Zn", "4j", 0, 0.1703, 0.5]], "relaxed_in": "r²SCAN", "starting_structure": "a calculated one from the Alexandria database"}, "values": {"sites": {"Mg1": {"Vzz_1e21_V_per_m2": -0.68, "asymmetry": 0.77, "isotope": "25Mg", "quadrupole_coupling_size_MHz": 3.25, "highest_NQR_line_MHz": 0.894}, "Mg2": {"Vzz_1e21_V_per_m2": -0.35, "asymmetry": 0.68, "isotope": "25Mg", "quadrupole_coupling_size_MHz": 1.69, "highest_NQR_line_MHz": 0.472}, "Au": {"Vzz_1e21_V_per_m2": 2.49, "asymmetry": 0.5, "Vzz_axis": "along c", "isotope": "197Au", "quadrupole_coupling_size_MHz": 32.9, "highest_NQR_line_MHz": 17.1}, "Zn": {"Vzz_1e21_V_per_m2": -0.17, "asymmetry": 0.76, "isotope": "67Zn", "quadrupole_coupling_size_MHz": 0.509, "highest_NQR_line_MHz": 0.14}}}, "ground_state": {"method": "r²SCAN", "program": "dft", "energy_above_hull_meV_per_atom": 75, "magnetic_order": "none"}, "notes_on_the_results": {"notes": ["At Au, a coarser mesh of k-points changes the gradient by 19%.", "By Löwdin's projections in the DFT code, Au's d orbitals hold 9.83 electrons, and dxy + dx²−y² − (dxz + dyz)/2 − dz² is 0.00, with z along the axis of Vzz. These counts move charge from anions to cations, so they compare only between sites with like neighbours, and to about 0.03 electron. A positive imbalance makes Vzz more positive, but uneven p orbitals, which aren't counted, often outweigh it.", "The gradient at Au is less sure than the known error says. Those of linear gold(I) were 11 to 38% too small, and those of square-planar gold(III) up to 1.9 mm/s off, most of all where the measured one is near zero.", "At Mg1, Mg2 and Zn, a coarser mesh of k-points may change the gradient by up to a quarter, or by 0.04 × 10²¹ V/m² where it is small."]}, "run_times": {"this_property": ["r²SCAN single point with electric field gradients (6 atoms, 3,900 k-points): 71 s on 4 vCPUs (Intel Xeon).", "r²SCAN single point with electric field gradients on a coarser k-mesh as a check (6 atoms, 1,800 k-points): 52 s on 4 vCPUs (Intel Xeon).", "r²SCAN single point (6 atoms, 864 k-points): 20 s on 4 vCPUs (AMD EPYC).", "Together these used 9.5 vCPU-minutes."]}}